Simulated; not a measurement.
{"formula": "Sc4IrGa3", "space_group": "Pmm2", "property": "electric field gradients and quadrupole couplings", "method": {"name": "r²SCAN", "program": "dft", "known_error": "These runs use's own PAW data, which differ from the ground state's."}, "notes": ["The gradients are for atoms at rest. Vzz is the tensor's principal value of largest size. A coupling is the size of eQVzz/h, for the isotope's tabulated quadrupole moment Q (Stone, IAEA, INDC(NDS)-0833, 2021). A site's number counts its element's sites in the structure's order.", "Spin–orbit coupling is left out, which can move the gradients at and beside Ir. In our tests it moved some heavy elements' by next to nothing, and Bi's in Bi₂Se₃ by over half."], "caution": "Some of these results are doubtful; see the notes after them.", "structure": {"cell": {"a": 3.465, "b": 4.217, "c": 10.429}, "sites": [["Sc", "1a", 0, 0, 0], ["Sc", "1b", 0, 0.5, 0.3177], ["Sc", "1c", 0.5, 0, 0.5317], ["Sc", "1d", 0.5, 0.5, 0.8057], ["Ir", "1a", 0, 0, 0.7431], ["Ga", "1b", 0, 0.5, 0.5843], ["Ga", "1c", 0.5, 0, 0.2406], ["Ga", "1d", 0.5, 0.5, 0.0892]], "relaxed_in": "r²SCAN", "starting_structure": "a calculated one from the Alexandria database"}, "values": {"sites": {"Sc1": {"Vzz_1e21_V_per_m2": -2.79, "asymmetry": 0.31, "isotope": "45Sc", "quadrupole_coupling_size_MHz": 14.8, "highest_NQR_line_MHz": 3.15}, "Sc2": {"Vzz_1e21_V_per_m2": 1.5, "asymmetry": 0.58, "isotope": "45Sc", "quadrupole_coupling_size_MHz": 7.99, "highest_NQR_line_MHz": 1.65}, "Sc3": {"Vzz_1e21_V_per_m2": -1.97, "asymmetry": 0.94, "isotope": "45Sc", "quadrupole_coupling_size_MHz": 10.5, "highest_NQR_line_MHz": 2.03}, "Sc4": {"Vzz_1e21_V_per_m2": 3.05, "asymmetry": 0.39, "isotope": "45Sc", "quadrupole_coupling_size_MHz": 16.2, "highest_NQR_line_MHz": 3.42}, "Ir": {"Vzz_1e21_V_per_m2": 20.9, "asymmetry": 0.26, "Vzz_axis": "along a", "isotope": "191Ir", "quadrupole_coupling_size_MHz": 413, "highest_NQR_line_MHz": 209}, "Ga1": {"Vzz_1e21_V_per_m2": 8.92, "asymmetry": 0.13, "isotope": "69Ga", "quadrupole_coupling_size_MHz": 36.9, "highest_NQR_line_MHz": 18.5}, "Ga2": {"Vzz_1e21_V_per_m2": 4.09, "asymmetry": 0.08, "isotope": "69Ga", "quadrupole_coupling_size_MHz": 16.9, "highest_NQR_line_MHz": 8.46}, "Ga3": {"Vzz_1e21_V_per_m2": 4.39, "asymmetry": 0.7, "isotope": "69Ga", "quadrupole_coupling_size_MHz": 18.2, "highest_NQR_line_MHz": 9.79}}}, "ground_state": {"method": "r²SCAN", "program": "dft", "energy_above_hull_meV_per_atom": 38, "magnetic_order": "none"}, "notes_on_the_results": {"notes": ["By Löwdin's projections in the DFT code, Ir's d orbitals hold 8.11 electrons, and dxy + dx²−y² − (dxz + dyz)/2 − dz² is −0.06, with z along the axis of Vzz. These counts move charge from anions to cations, so they compare only between sites with like neighbours, and to about 0.03 electron. A positive imbalance makes Vzz more positive, but uneven p orbitals, which aren't counted, often outweigh it.", "The gradient at Ir is less sure than the known error says.", "At Sc1, Sc2, Sc3, Sc4, Ga1, Ga2 and Ga3, a coarser mesh of k-points may change the gradient by up to a quarter, or by 0.04 × 10²¹ V/m² where it is small.", "Where the asymmetry is near 1, Vzz's sign and axis say little.", "The remaining notes are on the crystal's structure and ground state.", "Another structure of this formula, one from Alexandria in space group P4/mmm, lies 8 meV per atom below the crystal."]}, "run_times": {"this_property": ["r²SCAN single point with electric field gradients (8 atoms, 2,652 k-points): 91 s on 4 vCPUs (Intel Xeon).", "r²SCAN single point with electric field gradients on a coarser k-mesh as a check (8 atoms, 1,152 k-points): 86 s on 4 vCPUs (Intel Xeon).", "r²SCAN single point (8 atoms, 560 k-points): 61 s on 4 vCPUs (Intel Xeon).", "Together these used 16 vCPU-minutes."]}}